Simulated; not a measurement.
{"formula": "K3Bi", "space_group": "P6_3cm", "property": "electric field gradients and quadrupole couplings", "method": {"name": "r²SCAN+rVV10", "program": "dft", "known_error": "In our tests on 74 crystals, 83 quadrupole couplings of various elements lay typically 10% from the measured ones, and within 25% four times in five, though small ones can be far off."}, "notes": ["The gradients are for atoms at rest. Vzz is the tensor's principal value of largest size. A coupling is the size of eQVzz/h, for the isotope's tabulated quadrupole moment Q (Stone, IAEA, INDC(NDS)-0833, 2021, and for Bi arXiv:2503.19488). A site's number counts its element's sites in the structure's order. The gradients are calculated with harder PAW data than usual, which can change the gradients at elements other than Bi by about a tenth.", "Spin–orbit coupling is left out, which can move the gradients at and beside Bi. In our tests it moved some heavy elements' by next to nothing, and Bi's in Bi₂Se₃ by over half.", "The remaining notes are on the crystal's structure and ground state.", "The ground state's two gaps alone don't show whether spin–orbit coupling has inverted the bands.", "Without spin–orbit coupling, the gap in r²SCAN+rVV10 of a compound of Pb, Bi or Po can be far wider than the real one, as it is in PbTe and Bi₂Te₃.", "With spin–orbit coupling a gap in r²SCAN+rVV10 is usually too narrow, unless the bands are inverted, so it needn't be nearer the real one than the gap without."], "caution": "Some of these results are doubtful; see the notes after them.", "values": {"sites": {"K1": {"Vzz_1e21_V_per_m2": 3.41, "asymmetry": 0.0, "isotope": "39K", "quadrupole_coupling_size_MHz": 4.98, "highest_NQR_line_MHz": 2.49}, "K2": {"Vzz_1e21_V_per_m2": 3.44, "asymmetry": 0.0, "isotope": "39K", "quadrupole_coupling_size_MHz": 5.02, "highest_NQR_line_MHz": 2.51}, "K3": {"Vzz_1e21_V_per_m2": 1.31, "asymmetry": 0.91, "isotope": "39K", "quadrupole_coupling_size_MHz": 1.91, "highest_NQR_line_MHz": 1.08}, "K4": {"Vzz_1e21_V_per_m2": -1.29, "asymmetry": 0.41, "isotope": "39K", "quadrupole_coupling_size_MHz": 1.88, "highest_NQR_line_MHz": 0.965}, "Bi": {"Vzz_1e21_V_per_m2": 6.34, "asymmetry": 0.07, "Vzz_axis": "along c (towards a neighbouring K)", "isotope": "209Bi", "quadrupole_coupling_size_MHz": 64.7, "highest_NQR_line_MHz": 10.8}}}, "structure": {"cell": {"a": 10.608, "c": 10.839}, "sites": [["K", "2a", 0, 0, 0], ["K", "4b", "1/3", "2/3", 0.0715], ["K", "6c", 0.3076, 0, 0.2129], ["K", "6c", 0.3562, 0, 0.88], ["Bi", "6c", 0.331, 0, 0.5464]], "relaxed_in": "r²SCAN+rVV10", "starting_structure": "a calculated one from the Materials Project"}, "ground_state": {"method": "r²SCAN+rVV10", "program": "dft", "energy_above_hull_meV_per_atom": 0, "magnetic_order": "none"}, "notes_on_the_results": {"notes": ["Among the atoms of Bi, Vzz lies along 6 different directions.", "By Löwdin's projections, Bi's p orbital along the axis of Vzz holds 1.56 electrons, and the two across it 1.58 each on average. These counts move charge from anions to cations, so they compare only between sites with like neighbours, and to about 0.03 electron. In our tests an imbalance of under 0.2 electron followed the gradient poorly.", "Where the asymmetry is near 1, Vzz's sign and axis say little."]}, "run_times": {"this_property": ["r²SCAN+rVV10 single point with electric field gradients (24 atoms, 4×4×4 k-mesh, 800 eV cutoff): 80 s on 16 vCPUs (AMD EPYC).", "r²SCAN+rVV10 single point (24 atoms, 4×4×4 k-mesh): 35 s on 16 vCPUs (AMD EPYC).", "Together these used 31 vCPU-minutes."]}}